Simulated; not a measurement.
{"formula": "Sc3SbP", "space_group": "Pmmn", "property": "magnetic ground state among collinear orders", "method": {"name": "r²SCAN", "program": "dft", "known_error": "On metals with no moment on V to Ni or in an f shell in our tests, it told rightly whether a magnet has a net moment or is an antiferromagnet in 4 of 7, gave moments to 7 of 18 that have no magnetic order, and made weak magnets' moments several times too large. Its competing phases and elements may have used any of our builds. Put on one zero, their energies agreed within 0.13 meV per atom in nine of ten, but about one magnetic run in fifty ended in another state."}, "notes": ["The moments are spins alone, and a site's is that within a sphere whose radius is about 0.4 of its atom's shortest bond.", "A label such as Sc2 counts that element's sites, in the structure's order.", "The values with spin–orbit coupling rest on a further run, with no atom moved and the spins started along c. All the others leave it out."], "caution": "Some of these results are doubtful; see the notes after them.", "values": {"magnetic_order": "antiferromagnetic", "kind_of_order_is_decided_in_this_method": false, "net_moment_μB_per_formula_unit": 0.0, "site_moments_μB": {"Sc2": [0.18, -0.18]}, "with_spin_orbit": {"sizes_of_spin_moments_μB": {"Sc": {"from": 0.02, "to": 0.19}}}, "without_it_on_the_same_k_points": {"sizes_of_spin_moments_μB": {"Sc": {"from": 0.02, "to": 0.19}}}, "list_of_orders": [{"order": "the ground state's order (spins opposed in none of the Sc2–Sc2 pairs at 3.17 Å, half at 3.44 Å, none at 6.23 Å and half at 6.26 Å)", "energy_meV_per_magnetic_atom": -0.7}, {"order": "spins opposed in none of the Sc2–Sc2 pairs at 3.17 Å, all at 3.44 Å, none at 6.23 Å and none at 6.26 Å", "energy_meV_per_magnetic_atom": -0.1}, {"order": "parallel spins", "energy_meV_per_magnetic_atom": 0}, {"order": "spins opposed in all of the Sc2–Sc2 pairs at 3.17 Å, half at 3.44 Å, all at 6.23 Å and half at 6.26 Å", "energy_meV_per_magnetic_atom": 0.5}]}, "structure": {"origin_choice": 2, "cell": {"a": 4.038, "b": 6.217, "c": 8.7}, "sites": [["Sc", "2a", 0.25, 0.25, 0.0862], ["Sc", "4e", 0.25, 0.0045, 0.6601], ["Sb", "2b", 0.25, 0.75, 0.1525], ["P", "2a", 0.25, 0.25, 0.4073]], "relaxed_in": "r²SCAN", "starting_structure": "a calculated one from the Alexandria database"}, "ground_state": {"method": "r²SCAN", "program": "dft", "energy_above_hull_meV_per_atom": 62}, "notes_on_the_results": {"notes": ["By their coarse meshes of k-points, the list's energies can be several meV off.", "The crystal's relaxation began in space group P2_1/m with 10 atoms in the primitive cell, and ended within 0.03 Å of the higher symmetry of space group Pmmn.", "The magnetic order is undecided, since the lowest states are too close to rank with confidence. One of them has a net moment of 1.1 μB per formula unit, and the values are for another. Spins are parallel out to 3.16 Å, and opposed in half of the Sc2–Sc2 pairs at 3.44 Å and in all at 4.04 Å. The spins form alternating (102) layers, 3.0 Å apart. DFT often gives a metal weak moments that the real one lacks, so this one's may not be real.", "This is the lowest state found from 14 collinear starts. The list's distances and energies, per magnetic atom, are from rougher runs with fewer k-points, on the structure relaxed from parallel spins. With the two compared states relaxed and with the full k-points, this state lies 0.7 meV per magnetic atom below parallel spins. The list leaves out further states, from +3.1 up. The atoms that count as magnetic here are 2/3 of the Sc."]}}